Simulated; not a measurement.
{"formula": "CdFeNpO6", "space_group": "P4_2nm", "property": "Mössbauer parameters", "of": {"nucleus": "237Np"}, "method": {"name": "r²SCAN", "program": "dft", "known_error": "In our tests its isomer shifts missed 6 measured ones by 6 mm/s on average, of a range of 92."}, "notes": ["The parameters are for atoms at rest. They are calculated with harder PAW data than usual. Velocities are for the γ ray of 59.54 keV. They are calculated without the U, on the structure and in the magnetic order that r²SCAN+U gave. The coupling is eQVzz, for the ground level's tabulated quadrupole moment Q of +3886 mb (Stone, IAEA, INDC(NDS)-0833, 2021).", "The isomer shift is against NpAl₂, from the density at the nucleus by a straight line that is fitted to the measured shifts of 6 sites. So few sites, of which only one is in a metal, make the known error itself unsure. The one of Np(VI) was missed by 16 mm/s when it was left out of the fit. We haven't compared this nucleus's calculated couplings with measured ones.", "Spin–orbit coupling is left out, which can move the gradients at and beside Np. In our tests it moved some heavy elements' by next to nothing, and Bi's in Bi₂Se₃ by over half.", "The gradients are those of the magnetic state, whose order, uneven filling of the orbitals or slight distortion can give a site a gradient or an asymmetry that the structure's symmetry forbids.", "The remaining notes are on the crystal's structure and ground state.", "In our tests on oxides, the gap in r²SCAN with a U missed measured ones by 0.5 eV on average, and was about as often too wide as too narrow.", "With spin–orbit coupling a gap in r²SCAN+U is usually too narrow, so it needn't be nearer the real one than the gap without.", "r²SCAN+U can choose the wrong magnetic order, or give one to a crystal that really has none."], "caution": "The crystal's structure or ground state is in some doubt; see the notes after the results.", "structure": {"cell": {"a": 4.878, "c": 9.639}, "sites": [["Cd", "2a", 0, 0, 0], ["Fe", "2a", 0, 0, 0.3318], ["Np", "2a", 0, 0, 0.6668], ["O", "4c", 0.1789, 0.1789, 0.4997], ["O", "4c", 0.2086, 0.2086, 0.8143], ["O", "4c", 0.2086, 0.2086, 0.1817]], "relaxed_in": "r²SCAN+U (U = 2.5 eV on Fe and 1 eV on Np)", "starting_structure": "a calculated one from the Alexandria database"}, "values": {"sites": {"Np": {"isomer_shift_mm_per_s": -78, "quadrupole_coupling_mm_per_s": null}}}, "ground_state": {"method": "r²SCAN+U", "program": "dft", "energy_above_hull_meV_per_atom": 121, "magnetic_order": "antiferromagnetic"}, "notes_on_the_results": {"notes": ["At Np the calculation gives a quadrupole coupling eQVzz of +40.33 mm/s, from Vzz = +20.6 at right angles to c and η = 0.09 to 0.13, with Vzz in 10²¹ V/m².", "No quadrupole coupling is given as a value, since the f shell may be partly filled, and this calculation can't be relied on for which of its orbitals are filled.", "No hyperfine field is given, since at Np it usually comes mostly from the 5f electrons' orbital moment, which needs spin–orbit coupling.", "The remaining notes are on the crystal's structure and ground state.", "The ground state's band edges weren't searched for again with spin–orbit coupling, so its gap with that may be too wide."]}, "run_times": {"this_property": ["r²SCAN single point, 2 runs (36 atoms, spin-polarised): 43 s (96 k-points) and 51 s (36 k-points) on 16 vCPUs.", "r²SCAN single point with electric field gradients (36 atoms, 96 k-points, spin-polarised, 800 eV cutoff): 7.8 min on 16 vCPUs (Intel Xeon).", "Together these used 2.5 vCPU-hours."]}}